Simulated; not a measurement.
{"formula": "Ac2ZnRhO6", "space_group": "P2_1/c", "property": "orbital make-up of the electronic states", "method": {"name": "r²SCAN, with Löwdin's projections of the states", "program": "our DFT code", "known_error": "In our tests on 61 crystals, our DFT code and VASP agreed within 0.05 eV on a centre and 1 point on a share nine times in ten, but another choice of orbitals often changes a share by 10 to 60% of itself, and typically moves a centre by 0.1 eV, or by 0.3 for an early metal's d and 0.7 for a metal's p."}, "notes": ["Our DFT code projects the states on free atoms' orbitals, made orthogonal by Löwdin's method, and our own script averages over energy, so counts and shares are approximate.", "A shell's centre is the mean energy of the middle 80% of its filled states, over all its element's atoms, and its marks are the means around their 10% and 90% points. Its count includes its share of the bonds, so a formally empty shell has one too.", "What a shell has below the lowest energy that is counted, as in the 2s bands of N, O and F, is left out, so its count can be short.", "In our tests against measurement (in arXiv:1505.05245 and arXiv:2007.11150), r²SCAN put the d states of Zn and Cd 1.6 to 3.2 eV too high.", "Energies are from the valence-band top, and states are counted down to −12 eV, or −17 for Zn 3d. A shell may have gaps between its marks, so its centre is a mean and needn't be a level. Weight in a distant band can pull a mark far out, and the centre too.", "The shares of the highest filled and the lowest empty state are means over any states that are degenerate with them. Those within 0.3 eV can differ, since a flatter band nearby can outweigh that state.", "The rest of the states lies in shells that aren't named, such as most elements' outer s, or in no orbital, as between the atoms. Most metals' empty p shells aren't projected on, so their neighbours' counts and shares take in part of that weight.", "The d shell of Ac is wide enough to take in part of the neighbours' states, so its weight in the filled states can be too high.", "The f shell of Ac is empty in the free atom, so its count is mixed in from other states, and its weight in the filled states depends much on the projection.", "The values leave out spin–orbit coupling.", "The remaining notes are on the crystal's structure and ground state.", "The magnetic orders were compared without spin–orbit coupling, which is strong on Rh, and can change which is lowest.", "r²SCAN can choose the wrong magnetic order, or give one to a crystal that really has none."], "caution": "The crystal's structure or ground state is in some doubt; see the notes after the results.", "structure": {"cell": {"a": 5.682, "b": 5.62, "c": 9.913, "beta": 125.01}, "sites": [["Zn", "2a", 0, 0, 0], ["Rh", "2d", 0.5, 0, 0.5], ["Ac", "4e", 0.2521, 0.0242, 0.7494], ["O", "4e", 0.1904, 0.0048, 0.2515], ["O", "4e", 0.263, 0.7178, 0.0331], ["O", "4e", 0.3169, 0.2269, 0.034]], "relaxed_in": "r²SCAN", "starting_structure": "a guess, made by putting other elements into another crystal's structure, and relaxing or resizing it with learned potentials"}, "values": {"filled_shells": {"Zn 3d": {"electrons_per_atom": 9.9, "centre_eV": -5.46, "lower_mark_eV": -6.4, "upper_mark_eV": -3.0}, "Rh 4d": {"electrons_per_atom": 6.9, "centre_eV": -3.25, "lower_mark_eV": -6.2, "upper_mark_eV": -0.2}, "Ac 6d": {"electrons_per_atom": 1.1, "centre_eV": -3.57, "lower_mark_eV": -5.9, "upper_mark_eV": -1.4}, "Ac 5f": {"electrons_per_atom": 0.4, "centre_eV": -3.23, "lower_mark_eV": -5.9, "upper_mark_eV": -1.3}, "O 2p": {"electrons_per_atom": 4.8, "centre_eV": -3.1, "lower_mark_eV": -5.9, "upper_mark_eV": -1.2}}, "shares_within_0.3_eV_of_the_valence_band_top_percent": {"Rh 4d": 51, "O 2p": 42, "Ac 6d": 3, "Ac 5f": 1, "Zn 3d": 1, "the rest": 2}, "shares_within_0.3_eV_of_the_conduction_band_bottom_percent": {"Rh 4d": 58, "O 2p": 35, "Ac 6d": 3, "Ac 5f": 1, "the rest": 2}, "shares_of_the_highest_filled_state_percent": {"Rh 4d": 50, "O 2p": 45, "Ac 5f": 2, "Ac 6d": 2, "the rest": 1}, "shares_of_the_lowest_empty_state_percent": {"Rh 4d": 59, "O 2p": 32, "Ac 6d": 5, "Zn 3d": 1, "the rest": 2}}, "ground_state": {"method": "r²SCAN", "program": "our DFT code", "energy_above_hull_meV_per_atom": 0, "magnetic_order": "antiferromagnetic", "kind_of_order_is_decided_in_this_method": false}, "notes_on_the_results": {"notes": ["The remaining notes are on the crystal's structure and ground state.", "The magnetic order is undecided, since the lowest states are too close to rank with confidence.", "The ground state's band edges weren't searched for again with spin–orbit coupling, so its gap with that may be too wide.", "Without a U, the gap in r²SCAN of a compound with moments on an open d shell can be several times too narrow."]}, "run_times": {"this_property": ["Our DFT code, r²SCAN single point with density of states (40 atoms, 60 k-points, 350-point k-mesh for the density of states, spin-polarised): 20 min on 16 vCPUs (Intel Xeon)."]}}